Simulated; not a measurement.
{"conductor": "Al (fcc)", "boundary": "Σ49 (853)[-111] symmetric tilt boundary", "disorientation_deg": 43.6, "series": ["The resistance of grain boundaries in Al (fcc): symmetric tilt about [-111]", "The resistance of the Σ49 (853)[-111] symmetric tilt boundary in cubic conductors"], "method": "Landauer transmission at zero bias between two semi-infinite perfect crystals, from plane-wave PAW DFT in our DFT code, in r²SCAN, PBEsol and LAK (the meta-GGA of Lebeda, Aschebrock and Kümmel), all on one structure. The junction's potential comes from a slab of 245 atoms, with about 15 Å or more of each crystal, k-points that span 38 Å or more, a Gaussian smearing of 0.1 eV and no search for lower electronic states. Each crystal's potential comes from a bulk run of its own. The plane waves fade out smoothly around 300 eV in r²SCAN, 300 eV in PBEsol and 570 eV in LAK. The conductance per area, G, is averaged over the electrons' energies at 300 K, with the atoms at rest, and is summed over 569 inequivalent k-points in r²SCAN, which the program refined. With G₁ and G₂ the perfect crystals' ballistic conductances, the specific resistance is 1/G − (1/G₁ + 1/G₂)/2, a formula that takes the arriving electrons' directions to be randomised. 1 fΩ m² is 10⁻¹⁵ Ω m². In r²SCAN, PBEsol and LAK we left out the program's second self-consistent run, at 300 K and on refined k-points.", "structure_found_by": "The clean boundary is flat, ordered and at 0 K. 1,003 trials on interatomic potentials, ranked by the learned potential PET-MAD, proposed its forms. r²SCAN relaxed the best in a periodic bicrystal, whose boundaries are about 14 Å apart, and this is the lowest that ended soundly, or the simplest that ties with it. It was then set between two perfect crystals at r²SCAN's lattice, which were held at the offset of that bicrystal's grains, and r²SCAN relaxed the 20 Å between them again, in a slab with about 7 Å or more of each.", "tests": "On 15 ordered grain boundaries in 11 conductors, 25 Å of each crystal in the slab changed the resistance by at most 0.5%. Relaxing a region about 10 Å thicker around each of those boundaries changed its resistance by at most 2%. As a second code, SIESTA with TBtrans repeated 200 of our smaller ordered boundaries in PBEsol, on the same structures and by the same formula. Of those, 95 had a guest, and 183 were drawn at random. It gave no result on 2 more. Our DFT code's whole resistance differed from SIESTA's by a median 1.3%, and by at most 20%.", "lab_check": "This method missed its lab check. As a share of what measured polycrystals show for each boundary crossed, which is itself uncertain by up to twofold, the median resistance of clean coincidence boundaries was about 90% in Al, 20% in Cu and 20% in Ni. Against less certain measurements it was about 50% in Au and 80% in Mo. Aluminium's coherent twin resisted 9 times as much as in its one measurement, in each of two programs. Earlier studies by this method missed too, as real boundaries in bulk metals resisted more than the calculated ones.", "results": {"r²SCAN": {"specific_resistance_fOhm_m2": 0.369, "conductance_per_fOhm_m2": 0.9255, "perfect_crystal's_ballistic_conductance_per_fOhm_m2": 1.41, "percent_of_channels_reflected": 34.1, "program's_estimate_of_the_k_sum's_error_in_the_conductance_percent": 0.8}, "PBEsol": {"specific_resistance_fOhm_m2": 0.325, "conductance_per_fOhm_m2": 1.001, "perfect_crystal's_ballistic_conductance_per_fOhm_m2": 1.49, "percent_of_channels_reflected": 32.6, "program's_estimate_of_the_k_sum's_error_in_the_conductance_percent": 0.8}, "LAK": {"specific_resistance_fOhm_m2": 0.381, "conductance_per_fOhm_m2": 0.9025, "perfect_crystal's_ballistic_conductance_per_fOhm_m2": 1.38, "percent_of_channels_reflected": 34.4, "program's_estimate_of_the_k_sum's_error_in_the_conductance_percent": 0.7}}, "range_across_methods_as_percent_of_their_mean": 15.5, "resistivity_that_one_such_boundary_across_a_line_every_10_nm_would_add_uOhm_cm": {"r²SCAN": 3.69, "PBEsol": 3.25, "LAK": 3.81}, "copper_calculated_likewise": {"boundary": "Σ49 (853)[-111] symmetric tilt boundary", "specific_resistance_fOhm_m2": {"r²SCAN": 0.164, "PBEsol": 0.163, "LAK": 0.17}, "this_boundary's_over_that": {"r²SCAN": 2.2, "PBEsol": 2.0, "LAK": 2.2}}, "the_boundary": {"about": "In r²SCAN, for the clean boundary in the periodic bicrystal. A bond joins atoms within 3.41 Å. An atom is disturbed if its neighbours lie, as a root mean square, over a tenth of the shortest bond from their places in either grain.", "lattice_constants_A": [3.995, 3.995, 3.995], "energy_J_m2": 0.674, "excess_volume_A3_per_A2": 0.42, "repeat's_area_A2": 79.0, "the_boundary's_plane_is": "no mirror or glide plane", "disturbed_atoms_per_nm2": 32.9, "net_bonds_missing_per_nm2": 16.5, "shortest_distances_A": {"bicrystal": {"Al–Al": 2.58}, "bulk": {"Al–Al": 2.82}}}, "its_electrons": {"method": "r²SCAN", "percent_reflected_at_0.15_eV_below_the_Fermi_level_at_it_and_0.15_eV_above": [33, 34, 34]}, "structure": {"repeat_in_the_plane_A": [[6.9189, 0.0, 0.0], [2.3063, 11.4157, 0.0]], "lower_crystal": {"fills_the_heights_below_A": 3.988, "vectors_A": [[-6.9189, 0.0, 0.0], [-2.3063, -11.4157, 0.0], [-2.3063, 4.31, 0.2018]], "atoms_A": [["Al", 2.621, 7.188, 6.914]]}, "atoms_between_A": [["Al", 4.931, 3.922, 4.089], ["Al", 2.626, 8.233, 4.293], ["Al", 4.936, 1.12, 4.499], ["Al", 2.629, 5.436, 4.697], ["Al", 7.243, 9.743, 4.896], ["Al", 2.627, 2.637, 5.095], ["Al", 7.242, 6.951, 5.298], ["Al", 4.94, 11.256, 5.502], ["Al", 7.246, 4.157, 5.702], ["Al", 4.946, 8.469, 5.903], ["Al", 0.329, 1.35, 6.107], ["Al", 4.943, 5.667, 6.306], ["Al", 2.642, 9.973, 6.519], ["Al", 4.939, 2.858, 6.707], ["Al", 2.636, 7.182, 6.915], ["Al", 4.945, 0.053, 7.129], ["Al", 2.634, 4.379, 7.308], ["Al", 7.256, 8.691, 7.536], ["Al", 2.628, 1.565, 7.722], ["Al", 7.241, 5.905, 7.933], ["Al", 4.947, 10.209, 8.151], ["Al", 7.246, 3.1, 8.306], ["Al", 4.954, 7.438, 8.509], ["Al", 0.327, 0.288, 8.744], ["Al", 4.926, 4.604, 8.914], ["Al", 2.652, 8.918, 9.166], ["Al", 4.937, 1.788, 9.311], ["Al", 2.62, 6.142, 9.503], ["Al", 7.242, 10.412, 9.784], ["Al", 2.625, 3.291, 9.918], ["Al", 7.264, 7.678, 10.229], ["Al", 2.609, 0.542, 10.42], ["Al", 7.212, 4.859, 10.556], ["Al", 4.981, 9.199, 10.84], ["Al", 7.255, 2.072, 10.91], ["Al", 4.933, 6.411, 11.041], ["Al", 2.62, 10.63, 11.381], ["Al", 4.927, 3.49, 11.505], ["Al", 2.658, 7.886, 11.823], ["Al", 4.906, 0.727, 11.909], ["Al", 2.618, 5.032, 11.987], ["Al", 7.368, 9.44, 12.755], ["Al", 2.736, 2.292, 12.797], ["Al", 7.319, 6.597, 12.877], ["Al", 4.812, 10.821, 13.219], ["Al", 7.173, 3.745, 13.245], ["Al", 0.323, 1.031, 13.396], ["Al", 4.971, 8.067, 13.406], ["Al", 4.958, 5.329, 13.447], ["Al", 2.191, 5.131, 14.568], ["Al", 4.478, 0.719, 14.568], ["Al", 2.111, 7.929, 14.624], ["Al", 4.224, 3.378, 15.038], ["Al", 8.897, 10.574, 15.175], ["Al", 4.31, 6.534, 15.636], ["Al", 6.627, 2.174, 15.685], ["Al", 4.367, 9.293, 15.751], ["Al", 6.593, 4.938, 15.855], ["Al", 2.016, 0.642, 15.954], ["Al", 6.679, 7.761, 16.256], ["Al", 1.993, 3.377, 16.649], ["Al", 6.629, 10.49, 16.791], ["Al", 1.97, 6.21, 17.054], ["Al", 4.3, 1.828, 17.257], ["Al", 2.027, 8.965, 17.4], ["Al", 4.316, 4.65, 17.637], ["Al", 6.65, 0.349, 17.791], ["Al", 4.327, 7.517, 18.094], ["Al", 6.612, 3.182, 18.241], ["Al", 4.322, 10.292, 18.388], ["Al", 6.607, 5.966, 18.586], ["Al", 2.002, 1.626, 18.819], ["Al", 6.638, 8.749, 19.012], ["Al", 2.006, 4.445, 19.236], ["Al", 4.326, 0.115, 19.427], ["Al", 2.004, 7.245, 19.654], ["Al", 4.313, 2.923, 19.855], ["Al", 8.938, 10.039, 20.037], ["Al", 4.317, 5.728, 20.255], ["Al", 6.62, 1.414, 20.441], ["Al", 4.318, 8.541, 20.665], ["Al", 6.618, 4.219, 20.849], ["Al", 4.317, 11.318, 21.042], ["Al", 6.618, 7.009, 21.242], ["Al", 2.008, 2.697, 21.445], ["Al", 6.626, 9.804, 21.648], ["Al", 2.009, 5.502, 21.857], ["Al", 4.31, 1.186, 22.061], ["Al", 2.003, 8.299, 22.265], ["Al", 4.309, 3.987, 22.474], ["Al", 8.922, 11.093, 22.668], ["Al", 4.309, 6.786, 22.874], ["Al", 6.615, 2.471, 23.066], ["Al", 4.308, 9.58, 23.274], ["Al", 6.611, 5.272, 23.468], ["Al", 1.995, 0.961, 23.667], ["Al", 6.608, 8.07, 23.873]], "upper_crystal": {"fills_the_heights_above_A": 23.978, "vectors_A": [[6.9189, 0.0, 0.0], [2.3063, 11.4157, 0.0], [2.3063, -4.31, 0.2018]], "atoms_A": [["Al", 6.604, 4.228, 20.85]]}}, "run_times": ["r²SCAN relaxation between two leads, in our DFT code (167 atoms): 127 s on 32 vCPUs (Intel Xeon).", "r²SCAN transmission in our DFT code (245 atoms): 2,169 s on 32 vCPUs (AMD EPYC).", "PBEsol transmission in our DFT code (245 atoms): 2,569 s on 32 vCPUs (Intel Xeon).", "LAK transmission in our DFT code (245 atoms): 5,384 s on 32 vCPUs (AMD EPYC)."]}